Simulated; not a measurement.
{"formula": "Cr2GeC", "space_group": "P6_3/mmc", "property": "relaxed structure and ground state", "method": {"name": "r²SCAN", "program": "dft", "in_general": "The crystal is relaxed with density functional theory in a plane-wave PAW code, using r²SCAN, a meta-GGA functional, with spin. DFT starts from a learned potential's guess (PET-MAD or PET-OMat) where that lies near the starting structure, and from the starting structure too where the guess goes far. A few collinear magnetic orders are tried wherever a moment survives, and the relaxation keeps the starting symmetry unless such an order lowers it. All this is at 0 K, for perfectly ordered crystals, without zero-point energy, spin–orbit coupling, a Hubbard U or long-range dispersion forces.", "caveats": ["In our tests r²SCAN made most magnetic metals' net moments too large, a few by over half. A weak moment can be several times too large, and even a large one may not be real.", "r²SCAN puts the magnetic metals Cr, Fe and Co too low in energy beside many of their compounds, so one that has been made can seem unstable, most of all where that element is among its competing phases. In our tests, the formation energies of CoSb, Co₂P, Zr₂Co, HfCo₂, FeGe, FeSi and Cr₃Si lay about 0.1 to 0.2 eV per atom above measured ones, but those of Pt's alloys with Cr or Fe (CrPt₃, FePt, FePt₃ and Fe₃Pt) lay about as far below."]}, "notes": ["r²SCAN puts the magnetic metals Cr, Fe and Co too low in energy beside many of their compounds, so one that has been made can seem unstable, most of all where that element is among its competing phases. In our tests, the formation energies of CoSb, Co₂P, Zr₂Co, HfCo₂, FeGe, FeSi and Cr₃Si lay about 0.1 to 0.2 eV per atom above measured ones, but those of Pt's alloys with Cr or Fe (CrPt₃, FePt, FePt₃ and Fe₃Pt) lay about as far below.", "In our tests r²SCAN made most magnetic metals' net moments too large, a few by over half. A weak moment can be several times too large, and even a large one may not be real."], "structure": {"cell": {"a": 3.024, "c": 12.039}, "sites": [["Cr", "4f", "1/3", "2/3", 0.585], ["Ge", "2c", "1/3", "2/3", 0.25], ["C", "2a", 0, 0, 0]], "relaxed_in": "r²SCAN", "starting_structure": "a calculated one from the Materials Project", "before_relaxation": {"space_group": "P6_3/mmc", "cell": {"a": 2.982, "c": 12.217}, "sites": [["Cr", "4f", "1/3", "2/3", 0.5888], ["Ge", "2c", "1/3", "2/3", 0.25], ["C", "2a", 0, 0, 0]]}}, "values": {"volume_Å3_per_atom": 11.92, "density_g_per_cm3": 6.57, "formation_energy_eV_per_atom": -0.043, "cohesive_energy_eV_per_atom": 4.66, "band_gap_eV": 0.0, "magnetic_order": "antiferromagnetic", "net_spin_moment_μB_per_formula_unit": 0.0, "largest_atomic_spin_moment_μB": 1.94}, "notes_on_the_results": {"notes": ["Relaxed Cr₂GeC: space group P6_3/mmc, 8 atoms in the primitive cell, 11.92 Å³ per atom, 6.57 g/cm³", "Neighbours: Cr has 3 C at 2.02 Å, 3 Ge at 2.64 Å and 9 Cr (3 at 2.69 and 6 at 3.02 Å). Ge has 6 Cr at 2.64 Å and 6 Ge at 3.02 Å [anticuboctahedron]. C has 6 Cr at 2.02 Å [CCr₆ octahedron, angles 83 to 97°].", "Formation energy: −0.043 eV per atom, from antiferromagnetic bcc Cr (space group Im-3m), Ge (space group Fd-3m) and graphite (space group P6_3/mmc).", "Magnetism: antiferromagnetic, with no net moment. Spins are opposed in all of the Cr–Cr pairs at 2.69 Å and in none at 3.02 Å. The spins form (001) layers 2.0 to 4.0 Å apart, two up and two down. The moments within atomic spheres, whose radii are about 0.4 of each atom's shortest bond and so grow with it, are Cr ±1.94, Ge ±0.09 μB.", "This is the lowest state found from 21 collinear starts. On one structure close to the final one, rougher runs with fewer k-points give the states these energies in meV per Cr, by the share of Cr–Cr pairs that are opposed: this order (all at 2.69 Å and none at 3.97 Å), −79; all at 2.69 Å and all at 3.97 Å, −42; parallel, 0; 1/3 at 2.69 Å and none at 3.97 Å, +33. With each relaxed and with the full k-points, this state lies 52 meV per Cr below parallel spins. The list leaves out further states, from +44 up.", "Band gap (r²SCAN): none, so it is a metal. The density of states at the Fermi level, averaged over about 0.1 eV, is 0.71 per eV per atom."]}, "run_times": {"this_calculation": ["r²SCAN single point, 19 runs (8 atoms): from 6 s (128 k-points, spin-polarised) to 37 s (432 k-points, spin-polarised, light settings) on 4 vCPUs (Intel Xeon), summing to 5.5 min.", "r²SCAN single point, 8 runs (16 atoms, spin-polarised): from 6 s (216 k-points, light settings) to 58 s (462 k-points) on 16 vCPUs, summing to 2.3 min.", "r²SCAN relaxation, 10 runs (spin-polarised): from 9 s (8 atoms, 676 k-points, 7 steps) to 60 s (16 atoms, 192 k-points, 5 steps) on 16 vCPUs, summing to 4.8 min.", "r²SCAN relaxation (8 atoms, 588 k-points, spin-polarised, 9 steps): 3.3 min on 16 vCPUs (Intel Xeon).", "r²SCAN single point with band energies (8 atoms, 1,024 k-points, bands at 216 k-points, spin-polarised): 17 s on 16 vCPUs (AMD EPYC).", "Together these used 3.2 vCPU-hours."]}}